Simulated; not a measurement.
{"formula": "YMg2Pd4In", "space_group": "R-3m", "property": "orbital make-up of the electronic states", "method": {"name": "r²SCAN, with Löwdin's projections of the states", "program": "our DFT code", "known_error": "In our tests on 61 crystals, our DFT code and VASP agreed within 0.05 eV on a centre and 1 point on a share nine times in ten, but another choice of orbitals often changes a share by 10 to 60% of itself, and typically moves a centre by 0.1 eV, or by 0.3 for an early metal's d and 0.7 for a metal's p."}, "notes": ["Our DFT code projects the states on free atoms' orbitals, made orthogonal by Löwdin's method, and our own script averages over energy, so counts and shares are approximate.", "A shell's centre is the mean energy of the middle 80% of its filled states, over all its element's atoms, and its marks are the means around their 10% and 90% points. Its count includes its share of the bonds, so a formally empty shell has one too.", "Energies are from the Fermi level, and states are counted down to −12 eV, or −17 for Y 4d, In 5s and In 5p. A shell may have gaps between its marks, so its centre is a mean and needn't be a level. Weight in a distant band can pull a mark far out, and the centre too.", "Densities of states are of both spins, and are converged to about 5%, except beside narrow peaks and in dips. Those at the Fermi level are averaged over about 0.1 eV, so beside a steep edge they take in its tail.", "The rest of the states lies in shells that aren't named, such as most elements' outer s, or in no orbital, as between the atoms. Most metals' empty p shells aren't projected on, so their neighbours' counts and shares take in part of that weight.", "The d shell of Y is wide enough to take in part of the neighbours' states, so its weight in the filled states and at the Fermi level can be too high.", "These states are calculated without spin–orbit coupling, which would split In 5p."], "structure": {"cell": {"a": 4.65, "c": 22.679}, "sites": [["Y", "3a", 0, 0, 0], ["Mg", "6c", 0, 0, 0.247], ["Pd", "6c", 0, 0, 0.1265], ["Pd", "6c", 0, 0, 0.3802], ["In", "3b", 0, 0, 0.5]], "relaxed_in": "r²SCAN", "starting_structure": "a calculated one from the Alexandria database"}, "values": {"filled_shells": {"Y 4d": {"electrons_per_atom": 2.1, "centre_eV": -2.83, "lower_mark_eV": -4.7, "upper_mark_eV": -0.3}, "Pd 4d": {"electrons_per_atom": 9.5, "centre_eV": -3.25, "lower_mark_eV": -4.4, "upper_mark_eV": -2.2}, "In 5s": {"electrons_per_atom": 1.2, "centre_eV": -6.42, "lower_mark_eV": -8.0, "upper_mark_eV": -1.9}, "In 5p": {"electrons_per_atom": 2.7, "centre_eV": -3.07, "lower_mark_eV": -5.4, "upper_mark_eV": -0.4}}, "states_at_the_fermi_level_per_eV_per_atom": 0.38, "mean_states_per_eV_per_atom_in_ranges_from_the_fermi_level": {"−1.5 to 0 eV": 0.36, "−0.3 to 0 eV": 0.43, "0 to 0.3 eV": 0.34, "0 to 1.5 eV": 0.37}, "shares_at_the_fermi_level_percent": {"Pd 4d": 25, "Y 4d": 20, "In 5p": 20, "In 5s": 2, "the rest": 33}, "states_at_the_fermi_level_per_eV_per_atom_of_its_element": {"Y 4d": 0.62, "Pd 4d": 0.19, "In 5s": 0.059, "In 5p": 0.62}}, "ground_state": {"method": "r²SCAN", "program": "our DFT code", "energy_above_hull_meV_per_atom": 58, "magnetic_order": "none"}, "notes_on_the_results": {"notes": ["Within 1.5 eV of the Fermi level the density of states, per eV and atom and averaged over about 0.1 eV, is highest (0.52) at −0.60 eV. Within 1.5 eV of the Fermi level it is lowest (0.20) at −1.45 eV."]}, "run_times": {"this_property": ["Our DFT code, r²SCAN single point with density of states (8 atoms, 9×9×9 k-mesh, 17×17×17 k-mesh for the density of states): 28 s on 16 vCPUs (AMD EPYC)."]}}